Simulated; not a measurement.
{"formula": "KLiMgBr4", "space_group": "P2_1/m", "property": "effective masses", "method": {"name": "r²SCAN+rVV10 without spin–orbit coupling or phonons, as the bare bands' conductivity masses, averaged over each edge's carriers at 300 K", "program": "The DFT code and BoltzTraP2 26.3.1", "known_error": "In our tests against HSE06 with spin–orbit coupling, r²SCAN's mean masses were 8% off for the electrons of 12 semiconductors and 13% off for the holes of nine, which were mostly too light."}, "notes": ["A carrier's mass is the harmonic mean over directions.", "The distance to the next band is the least at one k-point, among the states within 0.1 eV of the edge.", "Coordinates of k are in the reciprocal axes of the conventional cell.", "The remaining notes are on the crystal's structure and ground state.", "The gap of a halide in r²SCAN+rVV10 is typically 25 to 35% too narrow, by our tests."], "values": {"electron_mass_mₑ": 0.37, "electron_masses_by_direction_mₑ": {"along [101]": 0.36, "along b": 0.37, "at 16° from [10−1]": 0.38}, "electron_density_of_states_mass_mₑ": 0.36, "effective_density_of_conduction_states_at_300_K_per_cm3": 5.5e+18, "conduction_bottom_at": "Γ", "distance_to_the_next_conduction_band_eV": 1.2, "hole_mass_mₑ": 1.6, "hole_masses_by_direction_mₑ": {"along b": 0.62, "at 4° from a": 4.9, "at 4° from the normal to the ab plane": 35}, "hole_density_of_states_mass_mₑ": 3.1, "effective_density_of_valence_states_at_300_K_per_cm3": 1.4e+20, "valence_top_at": "zone-boundary point k = (0, 0, 0.5)", "distance_to_the_next_valence_band_eV": 0.14}, "structure": {"cell": {"a": 6.566, "b": 7.486, "c": 8.577, "beta": 102.19}, "sites": [["K", "2e", 0.2121, 0.25, 0.0697], ["Li", "2e", 0.2995, 0.25, 0.6593], ["Mg", "2e", 0.7958, 0.25, 0.6587], ["Br", "2e", 0.4895, 0.25, 0.4328], ["Br", "2e", 0.6164, 0.25, 0.8923], ["Br", "4f", 0.0585, 0.0037, 0.7258]], "relaxed_in": "r²SCAN+rVV10", "starting_structure": "a calculated one from the Alexandria database"}, "ground_state": {"method": "r²SCAN+rVV10", "program": "dft", "energy_above_hull_meV_per_atom": 78, "magnetic_order": "none"}, "run_times": {"this_property": ["r²SCAN+rVV10 single point with band energies, 6 runs (14 atoms, 24 k-points): from 9 s (bands at 42 k-points) to 20 s (bands at 320 k-points) on 16 vCPUs, summing to 88 s.", "BoltzTraP2, band interpolation and Boltzmann transport (14 atoms, 6 bands, 572 irreducible k-points): 16 s on 4 vCPUs (AMD EPYC).", "Together these used 25 vCPU-minutes."]}}